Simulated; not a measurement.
{"formula": "TbPO4", "space_group": "I4_1/amd", "property": "permittivity and refractive index", "units": {}, "notes": ["The starting structure is a measured one from the Crystallography Open Database, with 12 atoms in the primitive cell.", "Our PAW files hold the 4f electrons of Tb in the core, as those of a trivalent ion, so its 4f moments and levels are left out unless a method treats that shell by name.", "A method without structure_from relaxed the crystal itself. Its time sums all of its runs on this crystal, with any search of magnetic orders. A method with structure_from starts from that ground state, whose runs its time leaves out, and so does one with relaxed_again_from, which then relaxes the crystal by its own method. Runs on elements and free atoms, which many crystals share, are mostly left out too. Machines differ, so like runs' times can differ severalfold. K-points are counted before symmetry."], "calculated": {"the local density approximation": [{"method": "LDA", "program": "our DFT code", "structure_from": "LDA", "calculation": "the dielectric response", "qualified_as": {"refractive index": "of the electrons alone, at long wavelengths", "birefringence": "of the electrons alone, at long wavelengths; in size"}, "values": {"static permittivity": 8.47, "electronic permittivity": 3.38, "refractive index": 1.84, "birefringence": 0.104}, "details": {"static permittivity": "a mean over directions, with 8.1 along a and 9.21 along c of the calculated I4_1/amd cell", "electronic permittivity": "a mean over directions, with 3.25 along a and 3.63 along c of the calculated I4_1/amd cell", "refractive index": "a mean over directions, with 1.8 along a and 1.91 along c of the calculated I4_1/amd cell"}, "vCPU_hours": 0.15, "longest_run": "Our DFT code, LDA DFPT Γ-point phonons, permittivity and Born charges with their ground state (12 atoms, 4×4×4 k-mesh): 2.2 min on 4 vCPUs (AMD EPYC)"}], "GGAs": [{"method": "BLYP", "program": "our DFT code", "structure_from": "BLYP", "calculation": "the dielectric response", "qualified_as": {"refractive index": "of the electrons alone, at long wavelengths", "birefringence": "of the electrons alone, at long wavelengths; in size"}, "values": {"static permittivity": 9.5, "electronic permittivity": 3.23, "refractive index": 1.8, "birefringence": 0.118}, "details": {"static permittivity": "a mean over directions, with 9.14 along a and 10.2 along c of the calculated I4_1/amd cell", "electronic permittivity": "a mean over directions, with 3.09 along a and 3.52 along c of the calculated I4_1/amd cell", "refractive index": "a mean over directions, with 1.76 along a and 1.88 along c of the calculated I4_1/amd cell"}, "vCPU_hours": 0.17, "longest_run": "Our DFT code, BLYP DFPT Γ-point phonons, permittivity and Born charges with their ground state (12 atoms, 4×4×4 k-mesh): 2.5 min on 4 vCPUs (AMD EPYC)"}, {"method": "PBE", "program": "our DFT code", "structure_from": "PBE", "calculation": "the dielectric response", "qualified_as": {"refractive index": "of the electrons alone, at long wavelengths", "birefringence": "of the electrons alone, at long wavelengths; in size"}, "values": {"static permittivity": 9.35, "electronic permittivity": 3.3, "refractive index": 1.82, "birefringence": 0.117}, "details": {"static permittivity": "a mean over directions, with 8.98 along a and 10.1 along c of the calculated I4_1/amd cell", "electronic permittivity": "a mean over directions, with 3.15 along a and 3.59 along c of the calculated I4_1/amd cell", "refractive index": "a mean over directions, with 1.78 along a and 1.89 along c of the calculated I4_1/amd cell"}, "vCPU_hours": 0.16, "longest_run": "Our DFT code, PBE DFPT Γ-point phonons, permittivity and Born charges with their ground state (12 atoms, 4×4×4 k-mesh): 2.5 min on 4 vCPUs (AMD EPYC)"}, {"method": "PBEsol", "program": "our DFT code", "structure_from": "PBEsol", "calculation": "the dielectric response", "qualified_as": {"refractive index": "of the electrons alone, at long wavelengths", "birefringence": "of the electrons alone, at long wavelengths; in size"}, "values": {"static permittivity": 8.87, "electronic permittivity": 3.36, "refractive index": 1.83, "birefringence": 0.111}, "details": {"static permittivity": "a mean over directions, with 8.5 along a and 9.62 along c of the calculated I4_1/amd cell", "electronic permittivity": "a mean over directions, with 3.23 along a and 3.64 along c of the calculated I4_1/amd cell", "refractive index": "a mean over directions, with 1.8 along a and 1.91 along c of the calculated I4_1/amd cell"}, "vCPU_hours": 0.17, "longest_run": "Our DFT code, PBEsol DFPT Γ-point phonons, permittivity and Born charges with their ground state (12 atoms, 4×4×4 k-mesh): 2.6 min on 4 vCPUs (AMD EPYC)"}, {"method": "revPBE", "program": "our DFT code", "structure_from": "revPBE", "calculation": "the dielectric response", "qualified_as": {"refractive index": "of the electrons alone, at long wavelengths", "birefringence": "of the electrons alone, at long wavelengths; in size"}, "values": {"static permittivity": 9.83, "electronic permittivity": 3.26, "refractive index": 1.81, "birefringence": 0.125}, "details": {"static permittivity": "a mean over directions, with 9.51 along a and 10.5 along c of the calculated I4_1/amd cell", "electronic permittivity": "a mean over directions, with 3.11 along a and 3.57 along c of the calculated I4_1/amd cell", "refractive index": "a mean over directions, with 1.76 along a and 1.89 along c of the calculated I4_1/amd cell"}, "vCPU_hours": 0.18, "longest_run": "Our DFT code, revPBE DFPT Γ-point phonons, permittivity and Born charges with their ground state (12 atoms, 4×4×4 k-mesh): 2.7 min on 4 vCPUs (AMD EPYC)"}, {"method": "RPBE", "program": "our DFT code", "structure_from": "RPBE", "calculation": "the dielectric response", "qualified_as": {"refractive index": "of the electrons alone, at long wavelengths", "birefringence": "of the electrons alone, at long wavelengths; in size"}, "values": {"static permittivity": 10.0, "electronic permittivity": 3.25, "refractive index": 1.8, "birefringence": 0.128}, "details": {"static permittivity": "a mean over directions, with 9.72 along a and 10.6 along c of the calculated I4_1/amd cell", "electronic permittivity": "a mean over directions, with 3.09 along a and 3.56 along c of the calculated I4_1/amd cell", "refractive index": "a mean over directions, with 1.76 along a and 1.89 along c of the calculated I4_1/amd cell"}, "vCPU_hours": 0.15, "longest_run": "Our DFT code, RPBE DFPT Γ-point phonons, permittivity and Born charges with their ground state (12 atoms, 4×4×4 k-mesh): 2.3 min on 4 vCPUs (AMD EPYC)"}], "GGAs with dispersion forces": [{"method": "PBE+D3", "program": "our DFT code", "structure_from": "PBE+D3", "calculation": "the dielectric response", "qualified_as": {"refractive index": "of the electrons alone, at long wavelengths", "birefringence": "of the electrons alone, at long wavelengths; in size"}, "values": {"static permittivity": 9.01, "electronic permittivity": 3.31, "refractive index": 1.82, "birefringence": 0.111}, "details": {"static permittivity": "a mean over directions, with 8.61 along a and 9.82 along c of the calculated I4_1/amd cell", "electronic permittivity": "a mean over directions, with 3.18 along a and 3.59 along c of the calculated I4_1/amd cell", "refractive index": "a mean over directions, with 1.78 along a and 1.89 along c of the calculated I4_1/amd cell"}, "vCPU_hours": 0.21, "longest_run": "Our DFT code, PBE+D3 DFPT Γ-point phonons, permittivity and Born charges with their ground state (12 atoms, 4×4×4 k-mesh): 3.2 min on 4 vCPUs (Intel Xeon)"}, {"method": "revPBE+D3", "program": "our DFT code", "structure_from": "revPBE+D3", "calculation": "the dielectric response", "qualified_as": {"refractive index": "of the electrons alone, at long wavelengths", "birefringence": "of the electrons alone, at long wavelengths; in size"}, "values": {"static permittivity": 9.11, "electronic permittivity": 3.3, "refractive index": 1.82, "birefringence": 0.11}, "details": {"static permittivity": "a mean over directions, with 8.68 along a and 9.97 along c of the calculated I4_1/amd cell", "electronic permittivity": "a mean over directions, with 3.16 along a and 3.57 along c of the calculated I4_1/amd cell", "refractive index": "a mean over directions, with 1.78 along a and 1.89 along c of the calculated I4_1/amd cell"}, "vCPU_hours": 0.18, "longest_run": "Our DFT code, revPBE+D3 DFPT Γ-point phonons, permittivity and Born charges with their ground state (12 atoms, 4×4×4 k-mesh): 2.6 min on 4 vCPUs (AMD EPYC)"}], "meta-GGAs": [{"method": "r²SCAN", "program": "our DFT code", "structure_from": "r²SCAN", "calculation": "the dielectric response", "qualified_as": {"refractive index": "of the electrons alone, at long wavelengths", "birefringence": "of the electrons alone, at long wavelengths; in size"}, "values": {"static permittivity": 8.43, "electronic permittivity": 3.13, "refractive index": 1.77, "birefringence": 0.101}, "details": {"static permittivity": "a mean over directions, with 8.09 along a and 9.11 along c of the calculated I4_1/amd cell", "electronic permittivity": "a mean over directions, with 3.01 along a and 3.38 along c of the calculated I4_1/amd cell", "refractive index": "a mean over directions, with 1.74 along a and 1.84 along c of the calculated I4_1/amd cell"}, "vCPU_hours": 0.43, "longest_run": "Our DFT code, r²SCAN DFPT Γ-point phonons, permittivity and Born charges with their ground state (12 atoms, 4×4×4 k-mesh): 96 s on 16 vCPUs (Intel Xeon)"}, {"method": "r²SCAN", "program": "VASP 6.6.1", "structure_from": "r²SCAN", "calculation": "the dielectric response", "qualified_as": {"refractive index": "of the electrons alone, at long wavelengths", "birefringence": "of the electrons alone, at long wavelengths; in size"}, "notes": ["VASP calculated the response to a field from finite fields, and the vibrations at Γ from displacements in r²SCAN, for the crystal as our DFT code relaxed it."], "values": {"static permittivity": 8.67, "electronic permittivity": 3.14, "refractive index": 1.77, "birefringence": 0.102}, "details": {"static permittivity": "a mean over directions, with 8.35 along a and 9.33 along c of the calculated I4_1/amd cell", "electronic permittivity": "a mean over directions, with 3.02 along a and 3.38 along c of the calculated I4_1/amd cell", "refractive index": "a mean over directions, with 1.74 along a and 1.84 along c of the calculated I4_1/amd cell"}}, {"method": "r²SCAN", "program": "our DFT code", "structure_from": "r²SCAN+rVV10", "calculation": "the dielectric response", "qualified_as": {"refractive index": "of the electrons alone, at long wavelengths", "birefringence": "of the electrons alone, at long wavelengths; in size"}, "values": {"electronic permittivity": 3.14, "refractive index": 1.77, "birefringence": 0.0979}, "details": {"electronic permittivity": "a mean over directions, with 3.03 along a and 3.38 along c of the calculated I4_1/amd cell", "refractive index": "a mean over directions, with 1.74 along a and 1.84 along c of the calculated I4_1/amd cell"}, "vCPU_hours": 0.43, "longest_run": "Our DFT code, r²SCAN DFPT permittivity and Born charges with their ground state (12 atoms, 4×4×4 k-mesh): 1.9 min on 4 vCPUs (AMD EPYC)", "time_is_shared_with": ["r²SCAN+rVV10"]}, {"method": "r²SCAN", "program": "our DFT code", "structure_from": "r²SCAN+D4", "calculation": "the dielectric response", "qualified_as": {"refractive index": "of the electrons alone, at long wavelengths", "birefringence": "of the electrons alone, at long wavelengths; in size"}, "values": {"electronic permittivity": 3.14, "refractive index": 1.77, "birefringence": 0.099}, "details": {"electronic permittivity": "a mean over directions, with 3.02 along a and 3.38 along c of the calculated I4_1/amd cell", "refractive index": "a mean over directions, with 1.74 along a and 1.84 along c of the calculated I4_1/amd cell"}, "vCPU_hours": 0.31, "longest_run": "Our DFT code, r²SCAN DFPT permittivity and Born charges with their ground state (12 atoms, 4×4×4 k-mesh): 2.1 min on 4 vCPUs (AMD EPYC)", "time_is_shared_with": ["r²SCAN+D4"]}, {"method": "r²SCAN+D3", "program": "our DFT code", "structure_from": "r²SCAN+D3", "calculation": "the dielectric response", "qualified_as": {"refractive index": "of the electrons alone, at long wavelengths", "birefringence": "of the electrons alone, at long wavelengths; in size"}, "values": {"static permittivity": 8.32, "electronic permittivity": 3.14, "refractive index": 1.77, "birefringence": 0.0987}, "details": {"static permittivity": "a mean over directions, with 7.98 along a and 9.02 along c of the calculated I4_1/amd cell", "electronic permittivity": "a mean over directions, with 3.02 along a and 3.38 along c of the calculated I4_1/amd cell", "refractive index": "a mean over directions, with 1.74 along a and 1.84 along c of the calculated I4_1/amd cell"}, "vCPU_hours": 0.6, "longest_run": "Our DFT code, r²SCAN+D3 DFPT Γ-point phonons, permittivity and Born charges with their ground state (12 atoms, 4×4×4 k-mesh): 2.2 min on 16 vCPUs (AMD EPYC)"}, {"method": "r²SCAN+D4", "program": "our DFT code", "structure_from": "r²SCAN+D4", "calculation": "the dielectric response", "values": {"static permittivity": 8.34}, "details": {"static permittivity": "a mean over directions, with 8 along a and 9.04 along c of the calculated I4_1/amd cell"}, "vCPU_hours": 0.31, "longest_run": "Our DFT code, r²SCAN DFPT permittivity and Born charges with their ground state (12 atoms, 4×4×4 k-mesh): 2.1 min on 4 vCPUs (AMD EPYC)", "time_is_shared_with": ["r²SCAN"]}, {"method": "r²SCAN+rVV10", "program": "our DFT code", "structure_from": "r²SCAN+rVV10", "calculation": "the dielectric response", "values": {"static permittivity": 8.29}, "details": {"static permittivity": "a mean over directions, with 7.94 along a and 9 along c of the calculated I4_1/amd cell"}, "vCPU_hours": 0.43, "longest_run": "Our DFT code, r²SCAN DFPT permittivity and Born charges with their ground state (12 atoms, 4×4×4 k-mesh): 1.9 min on 4 vCPUs (AMD EPYC)", "time_is_shared_with": ["r²SCAN"]}], "hybrid functionals": [{"method": "B3LYP", "program": "our DFT code", "structure_from": "B3LYP", "calculation": "the dielectric response", "qualified_as": {"refractive index": "of the electrons alone, at long wavelengths", "birefringence": "of the electrons alone, at long wavelengths; in size"}, "values": {"static permittivity": 8.64, "electronic permittivity": 3.0, "refractive index": 1.73, "birefringence": 0.102}, "details": {"static permittivity": "a mean over directions, with 8.33 along a and 9.27 along c of the calculated I4_1/amd cell", "electronic permittivity": "a mean over directions, with 2.88 along a and 3.24 along c of the calculated I4_1/amd cell", "refractive index": "a mean over directions, with 1.7 along a and 1.8 along c of the calculated I4_1/amd cell"}, "vCPU_hours": 3.2, "longest_run": "Our DFT code, B3LYP DFPT Γ-point phonons with their ground state (12 atoms, 4×4×4 k-mesh): 10 min on 16 vCPUs (AMD EPYC)"}, {"method": "HSE06", "program": "our DFT code", "structure_from": "HSE06", "calculation": "the dielectric response", "qualified_as": {"refractive index": "of the electrons alone, at long wavelengths", "birefringence": "of the electrons alone, at long wavelengths; in size"}, "values": {"static permittivity": 8.48, "electronic permittivity": 3.02, "refractive index": 1.74, "birefringence": 0.101}, "details": {"static permittivity": "a mean over directions, with 8.17 along a and 9.09 along c of the calculated I4_1/amd cell", "electronic permittivity": "a mean over directions, with 2.9 along a and 3.26 along c of the calculated I4_1/amd cell", "refractive index": "a mean over directions, with 1.7 along a and 1.81 along c of the calculated I4_1/amd cell"}, "vCPU_hours": 4.9, "longest_run": "Our DFT code, HSE06 DFPT permittivity and Born charges with their ground state (12 atoms, 3×3×3 k-mesh, 4×4×4 k-mesh for the field's response in a reduced basis, 2×2×2 k-mesh for the exact exchange in that response): 10 min on 16 vCPUs (AMD EPYC)"}, {"method": "HSE06+D3", "program": "our DFT code", "structure_from": "HSE06+D3", "calculation": "the dielectric response", "qualified_as": {"refractive index": "of the electrons alone, at long wavelengths", "birefringence": "of the electrons alone, at long wavelengths; in size"}, "values": {"static permittivity": 8.16, "electronic permittivity": 3.04, "refractive index": 1.74, "birefringence": 0.0952}, "details": {"static permittivity": "a mean over directions, with 7.82 along a and 8.85 along c of the calculated I4_1/amd cell", "electronic permittivity": "a mean over directions, with 2.93 along a and 3.27 along c of the calculated I4_1/amd cell", "refractive index": "a mean over directions, with 1.71 along a and 1.81 along c of the calculated I4_1/amd cell"}, "vCPU_hours": 3.4, "longest_run": "Our DFT code, HSE06+D3 DFPT Γ-point phonons with their ground state (12 atoms, 4×4×4 k-mesh): 7.0 min on 16 vCPUs (AMD EPYC)"}, {"method": "HSEsol", "program": "our DFT code", "structure_from": "HSEsol", "calculation": "the dielectric response", "qualified_as": {"refractive index": "of the electrons alone, at long wavelengths", "birefringence": "of the electrons alone, at long wavelengths; in size"}, "values": {"static permittivity": 8.15, "electronic permittivity": 3.07, "refractive index": 1.75, "birefringence": 0.0968}, "details": {"static permittivity": "a mean over directions, with 7.83 along a and 8.8 along c of the calculated I4_1/amd cell", "electronic permittivity": "a mean over directions, with 2.95 along a and 3.3 along c of the calculated I4_1/amd cell", "refractive index": "a mean over directions, with 1.72 along a and 1.82 along c of the calculated I4_1/amd cell"}, "vCPU_hours": 4.7, "longest_run": "Our DFT code, HSEsol DFPT permittivity and Born charges with their ground state (12 atoms, 3×3×3 k-mesh, 4×4×4 k-mesh for the field's response in a reduced basis, 3×3×3 k-mesh for the exact exchange in that response): 10 min on 16 vCPUs (AMD EPYC)"}, {"method": "PBE0", "program": "our DFT code", "structure_from": "PBE0", "calculation": "the dielectric response", "qualified_as": {"refractive index": "of the electrons alone, at long wavelengths", "birefringence": "of the electrons alone, at long wavelengths; in size"}, "values": {"static permittivity": 8.42, "electronic permittivity": 3.01, "refractive index": 1.74, "birefringence": 0.099}, "details": {"static permittivity": "a mean over directions, with 8.11 along a and 9.03 along c of the calculated I4_1/amd cell", "electronic permittivity": "a mean over directions, with 2.9 along a and 3.24 along c of the calculated I4_1/amd cell", "refractive index": "a mean over directions, with 1.7 along a and 1.8 along c of the calculated I4_1/amd cell"}, "vCPU_hours": 3.0, "longest_run": "Our DFT code, PBE0 DFPT Γ-point phonons with their ground state (12 atoms, 4×4×4 k-mesh): 9.9 min on 16 vCPUs (AMD EPYC)"}, {"method": "r²SCAN0", "program": "our DFT code", "structure_from": "r²SCAN0", "calculation": "the dielectric response", "qualified_as": {"refractive index": "of the electrons alone, at long wavelengths", "birefringence": "of the electrons alone, at long wavelengths; in size"}, "values": {"static permittivity": 7.93, "electronic permittivity": 2.94, "refractive index": 1.71, "birefringence": 0.0895}, "details": {"static permittivity": "a mean over directions, with 7.63 along a and 8.54 along c of the calculated I4_1/amd cell", "electronic permittivity": "a mean over directions, with 2.83 along a and 3.14 along c of the calculated I4_1/amd cell", "refractive index": "a mean over directions, with 1.68 along a and 1.77 along c of the calculated I4_1/amd cell"}, "vCPU_hours": 3.5, "longest_run": "Our DFT code, r²SCAN0 DFPT Γ-point phonons with their ground state (12 atoms, 4×4×4 k-mesh): 11 min on 16 vCPUs (AMD EPYC)"}, {"method": "r²SCANh", "program": "our DFT code", "structure_from": "r²SCANh", "calculation": "the dielectric response", "qualified_as": {"refractive index": "of the electrons alone, at long wavelengths", "birefringence": "of the electrons alone, at long wavelengths; in size"}, "values": {"static permittivity": 8.21, "electronic permittivity": 3.05, "refractive index": 1.75, "birefringence": 0.0957}, "details": {"static permittivity": "a mean over directions, with 7.89 along a and 8.86 along c of the calculated I4_1/amd cell", "electronic permittivity": "a mean over directions, with 2.93 along a and 3.27 along c of the calculated I4_1/amd cell", "refractive index": "a mean over directions, with 1.71 along a and 1.81 along c of the calculated I4_1/amd cell"}, "vCPU_hours": 2.8, "longest_run": "Our DFT code, r²SCANh DFPT Γ-point phonons with their ground state (12 atoms, 4×4×4 k-mesh): 9.0 min on 16 vCPUs (AMD EPYC)"}]}}